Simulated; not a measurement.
{"formula": "TaP2", "space_group": "C2/m", "property": "Bader charges", "method": {"name": "r²SCAN, with Bader's analysis of the density", "program": "our DFT code", "known_error": "In our tests on over 100 crystals, our DFT code's and VASP's mean charges of an element differed by 0.01 e in the median, and by about 0.3 e at most, in perchlorates, where our DFT code's match a calculation with all the electrons."}, "notes": ["Sites are numbered by element in the order of the structure's list, and are given only where an element's atoms differ by 0.05 e or more.", "A Bader charge is not an oxidation state: in a salt it's usually smaller, and in an alloy it also counts how the atoms share the space.", "Our own script averages the atoms' charges, and gives any maximum of the density on a bond between two like atoms of a non-metal or metalloid to those atoms.", "Electrons between the atoms, as in an electride, count as an atom's unless the density has a maximum there.", "The values leave out spin–orbit coupling."], "structure": {"cell": {"a": 8.86, "b": 3.292, "c": 7.521, "beta": 119.3}, "sites": [["Ta", "4i", 0.1601, 0, 0.2004], ["P", "4i", 0.133, 0, 0.5256], ["P", "4i", 0.4038, 0, 0.1001]], "relaxed_in": "r²SCAN", "starting_structure": "a calculated one, made by putting other elements into a structure from the Materials Project or the Crystallography Open Database and relaxing it with the learned potential PET-OMat"}, "values": {"mean_charges_e": {"Ta": 1.57, "P": -0.79}, "charges_of_unlike_sites_e": {"P1": -0.6, "P2": -0.98}, "mean_basin_volumes_Å3": {"Ta": 12.4, "P": 17.7}}, "ground_state": {"method": "r²SCAN", "program": "our DFT code", "energy_above_hull_meV_per_atom": 0, "magnetic_order": "none"}, "run_times": {"this_property": ["Our DFT code, r²SCAN single point with Bader charges (6 atoms, 960 k-points): 30 s on 4 vCPUs (AMD EPYC)."]}}